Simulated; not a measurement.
{"material": "amorphous B₀.₈Ta₀.₂O₁.₇ on Ga₂AsP", "family": "amorphous insulators on silicon, germanium and other cubic channels", "design": {"channel": "Ga2AsP", "host": "B", "guest": "Ta", "share": 0.2, "nitrogen": 0}, "what": "one cell of amorphous B₀.₈Ta₀.₂O₁.₇", "formula": "Ta9B35O75", "method": "Quenched from the melt with the learned potential PET-MAD, which also gave the vibrations, and relaxed with its cell in r²SCAN (our DFT code). The gap with vibrations is from one snapshot, so its difference from the gap at rest is noisy. A gap is at Γ. It passes over one filled level for every 20 anions, and up to as many empty ones that are spread over fewer than ten atoms. The optical permittivity is from r²SCAN in VASP.", "check_against_measurements": {"summary": "This method failed its check, against internal photoemission from one group on 12 channels and photoemission from seven groups on silicon. Between channels, a change in the insulator's conduction edge over the channel's valence edge was 0.68 eV off (root mean square), where 0.5 was allowed and predicting no change gives 0.70. A change of insulator was 0.69 eV off for electrons, against 0.64, and 0.87 for holes, against 0.92. Without silica, both were about twice as far off as predicting no change. Against internal photoemission, the conduction edges of insulators other than silica lay 0.5 eV too low on silicon, on average, and 0.5 eV too high on germanium. Barriers for holes were 0.7 eV too high on average, and Al₂O₃'s and HfO₂'s on silicon 0.9 to 2.3 eV too high. Nine of the alloy channels weren't compared, SiGe among them. The channel's gap, which the barrier for electrons subtracts, is unchecked, as are the density, the permittivity and the bonds.", "properties": {}}, "caveats": ["By our own rule, a cell is partly crystallised if its cations' strongest Bragg peak is over half a perfect crystal's. Glassy ones have 0.15 to 0.4 of it, and some lie between.", "The hybrid's gaps of these glasses can miss those of real films by about 2 eV either way. Silica's is 9.9 eV against a measured 8.9 (Afanas'ev and Stesmans, 2000)."], "quench_ps": 14.4, "partly_crystallised": false, "density_g_cm3": 2.871, "optical_permittivity_zz": 2.273, "gap_ev": {"r2scan": 4.416, "hse06": 5.563, "dielectric_dependent_pbe0": 8.228, "dielectric_dependent_pbe0_with_vibrations": 7.895}, "cations": {"B": {"anions_around": 3.086, "median_bond_angstrom": 1.372}, "Ta": {"anions_around": 5.222, "median_bond_angstrom": 1.919}}, "largest_force_left_ev_angstrom": 0.046, "structure_from_learned_potential": {"lattice_angstrom": [[12.0, 0.0, 0.0], [0.0, 12.0, 0.0], [0.0, 0.0, 12.0]], "sites_fractional": [["O", 0.6446, 0.2596, 0.0525], ["B", 0.3455, 0.7762, 0.3974], ["O", 0.224, 0.3094, 0.984], ["O", 0.8466, 0.0842, 0.0873], ["B", 0.1314, 0.9915, 0.0266], ["O", 0.8484, 0.6712, 0.5156], ["B", 0.3974, 0.2635, 0.5702], ["O", 0.8501, 0.9233, 0.9848], ["O", 0.5768, 0.5837, 0.3585], ["B", 0.8424, 0.6274, 0.97], ["O", 0.3424, 0.7123, 0.3053], ["O", 0.4912, 0.212, 0.5347], ["O", 0.2488, 0.9996, 0.7883], ["O", 0.9603, 0.7535, 0.6475], ["O", 0.521, 0.2216, 0.2307], ["O", 0.8078, 0.5869, 0.2899], ["O", 0.2223, 0.0559, 0.2328], ["O", 0.3864, 0.5637, 0.5222], ["B", 0.5787, 0.1516, 0.5678], ["B", 0.7082, 0.1018, 0.7077], ["O", 0.8294, 0.3928, 0.254], ["O", 0.7949, 0.3501, 0.8704], ["O", 0.4177, 0.8671, 0.4053], ["O", 0.8225, 0.3985, 0.0586], ["O", 0.0176, 0.813, 0.1331], ["B", 0.4514, 0.124, 0.8655], ["Ta", 0.3198, 0.4217, 0.026], ["O", 0.9647, 0.5538, 0.6294], ["B", 0.4286, 0.1588, 0.2335], ["B", 0.2733, 0.0843, 0.3312], ["O", 0.72, 0.4526, 0.4072], ["B", 0.8833, 0.403, 0.1526], ["O", 0.3394, 0.6061, 0.9302], ["B", 0.8039, 0.4301, 0.9508], ["B", 0.4227, 0.7231, 0.2176], ["O", 0.8345, 0.052, 0.4398], ["O", 0.5053, 0.8067, 0.2375], ["B", 0.6813, 0.9238, 0.2889], ["O", 0.2768, 0.7537, 0.4864], ["Ta", 0.068, 0.5433, 0.0887], ["O", 0.1563, 0.7316, 0.6753], ["O", 0.2247, 0.5161, 0.1092], ["O", 0.0922, 0.423, 0.7145], ["B", 0.9297, 0.6541, 0.602], ["O", 0.5377, 0.1647, 0.9246], ["Ta", 0.5344, 0.3468, 0.1263], ["O", 0.3167, 0.2087, 0.6296], ["B", 0.0217, 0.7427, 0.2199], ["O", 0.0014, 0.2826, 0.8924], ["B", 0.1163, 0.0836, 0.4663], ["B", 0.4377, 0.4643, 0.5218], ["O", 0.7531, 0.1331, 0.8068], ["O", 0.1865, 0.2069, 0.7751], ["O", 0.1601, 0.8803, 0.0131], ["O", 0.222, 0.0698, 0.4311], ["B", 0.8845, 0.8194, 0.9529], ["B", 0.0533, 0.4732, 0.6093], ["O", 0.0144, 0.3865, 0.5336], ["O", 0.979, 0.0995, 0.7927], ["O", 0.3361, 0.8446, 0.8753], ["O", 0.7416, 0.9733, 0.2084], ["O", 0.3751, 0.3713, 0.5442], ["B", 0.9455, 0.303, 0.5539], ["Ta", 0.8322, 0.7176, 0.3698], ["O", 0.4793, 0.4147, 0.9926], ["O", 0.7776, 0.0552, 0.6284], ["O", 0.9963, 0.4166, 0.1515], ["Ta", 0.1302, 0.3638, 0.852], ["O", 0.0245, 0.0269, 0.0244], ["O", 0.1492, 0.5323, 0.5561], ["B", 0.7536, 0.0746, 0.5179], ["B", 0.7847, 0.4743, 0.3161], ["B", 0.9239, 0.1225, 0.438], ["O", 0.4339, 0.0111, 0.8613], ["O", 0.0655, 0.64, 0.2191], ["O", 0.22, 0.0625, 0.0363], ["O", 0.3282, 0.6061, 0.7318], ["O", 0.1004, 0.0979, 0.5798], ["O", 0.5512, 0.4514, 0.5044], ["B", 0.0674, 0.7964, 0.0243], ["B", 0.6161, 0.4968, 0.4248], ["O", 0.8094, 0.7341, 0.9441], ["B", 0.3203, 0.5507, 0.8273], ["Ta", 0.2563, 0.6349, 0.5901], ["O", 0.9264, 0.609, 0.044], ["O", 0.3806, 0.1231, 0.1334], ["O", 0.654, 0.1186, 0.488], ["Ta", 0.8791, 0.234, 0.8036], ["O", 0.5812, 0.9566, 0.3307], ["O", 0.0848, 0.487, 0.937], ["O", 0.649, 0.0621, 0.0562], ["O", 0.5985, 0.4662, 0.2036], ["O", 0.7887, 0.539, 0.9218], ["O", 0.3745, 0.3553, 0.1584], ["O", 0.1364, 0.6941, 0.0148], ["O", 0.9119, 0.2291, 0.474], ["B", 0.9114, 0.0086, 0.0314], ["B", 0.298, 0.2036, 0.7409], ["B", 0.5476, 0.5617, 0.2496], ["B", 0.3386, 0.9543, 0.8402], ["O", 0.3767, 0.131, 0.3317], ["O", 0.4755, 0.6182, 0.1877], ["O", 0.9943, 0.8017, 0.9331], ["O", 0.6006, 0.1296, 0.6792], ["O", 0.0655, 0.9047, 0.7043], ["O", 0.9647, 0.775, 0.3183], ["O", 0.3833, 0.1999, 0.8151], ["B", 0.2749, 0.0813, 0.1336], ["B", 0.4987, 0.8761, 0.3251], ["O", 0.361, 0.7608, 0.112], ["O", 0.8978, 0.2852, 0.6605], ["B", 0.613, 0.1589, 0.008], ["Ta", 0.1092, 0.0519, 0.7274], ["B", 0.7423, 0.0417, 0.1172], ["B", 0.0626, 0.793, 0.6784], ["O", 0.0252, 0.0845, 0.3995], ["Ta", 0.2856, 0.7466, 0.9855], ["O", 0.7294, 0.8284, 0.3392], ["O", 0.2928, 0.4419, 0.8434]]}, "structure_after_r2scan": {"lattice_angstrom": [[12.603, 0.673, 0.077], [0.673, 12.131, 0.501], [0.077, 0.501, 12.189]], "sites_fractional": [["O", 0.6303, 0.2272, 0.0406], ["B", 0.3534, 0.7518, 0.3887], ["O", 0.2168, 0.2963, 0.9937], ["O", 0.8492, 0.0421, 0.1105], ["B", 0.1153, 0.9787, 0.0271], ["O", 0.8802, 0.7028, 0.5306], ["B", 0.4158, 0.2416, 0.6035], ["O", 0.8553, 0.9358, 0.9596], ["O", 0.5501, 0.528, 0.3516], ["B", 0.8509, 0.6486, 0.9424], ["O", 0.3481, 0.6785, 0.3126], ["O", 0.4892, 0.1933, 0.533], ["O", 0.2509, 0.0038, 0.8004], ["O", 0.9912, 0.8044, 0.6244], ["O", 0.5038, 0.1566, 0.1918], ["O", 0.8084, 0.5732, 0.3438], ["O", 0.2053, 0.055, 0.2331], ["O", 0.3998, 0.5436, 0.5566], ["B", 0.5947, 0.1757, 0.5521], ["B", 0.738, 0.1648, 0.6798], ["O", 0.8024, 0.4142, 0.2436], ["O", 0.8133, 0.3776, 0.866], ["O", 0.4167, 0.8384, 0.3734], ["O", 0.8074, 0.4253, 0.0508], ["O", 0.9966, 0.8078, 0.1176], ["B", 0.445, 0.0916, 0.895], ["Ta", 0.3, 0.3999, 0.038], ["O", 0.0037, 0.6069, 0.6613], ["B", 0.4096, 0.1147, 0.2074], ["B", 0.2626, 0.0785, 0.322], ["O", 0.712, 0.4271, 0.4155], ["B", 0.8607, 0.4231, 0.147], ["O", 0.3189, 0.5875, 0.9481], ["B", 0.8099, 0.4568, 0.9401], ["B", 0.4138, 0.6817, 0.2159], ["O", 0.8459, 0.1736, 0.405], ["O", 0.4968, 0.7544, 0.2183], ["B", 0.6676, 0.8959, 0.2913], ["O", 0.2961, 0.7431, 0.4844], ["Ta", 0.0509, 0.5375, 0.0864], ["O", 0.1761, 0.7543, 0.6665], ["O", 0.1979, 0.4862, 0.1196], ["O", 0.1005, 0.4358, 0.7224], ["B", 0.9627, 0.7015, 0.6093], ["O", 0.5377, 0.1119, 0.9385], ["Ta", 0.5164, 0.3038, 0.1197], ["O", 0.3521, 0.1773, 0.6659], ["B", 0.9923, 0.7342, 0.2057], ["O", 0.0109, 0.2876, 0.8886], ["B", 0.1247, 0.1257, 0.4658], ["B", 0.4513, 0.4406, 0.5607], ["O", 0.778, 0.1807, 0.7798], ["O", 0.1987, 0.2173, 0.7777], ["O", 0.1462, 0.8663, 0.0176], ["O", 0.2187, 0.0837, 0.4243], ["B", 0.8937, 0.8345, 0.9255], ["B", 0.0703, 0.5109, 0.6266], ["O", 0.0205, 0.4555, 0.5431], ["O", 0.9983, 0.1259, 0.7779], ["O", 0.3231, 0.8325, 0.8904], ["O", 0.7414, 0.9551, 0.2396], ["O", 0.401, 0.3539, 0.6099], ["B", 0.9645, 0.3689, 0.5547], ["Ta", 0.8327, 0.7102, 0.3884], ["O", 0.4541, 0.3886, 0.9966], ["O", 0.8087, 0.1502, 0.5934], ["O", 0.9688, 0.4252, 0.1504], ["Ta", 0.1318, 0.364, 0.8592], ["O", 0.0123, 0.0208, 0.0164], ["O", 0.1699, 0.5507, 0.5755], ["B", 0.7724, 0.1625, 0.4862], ["B", 0.7752, 0.4683, 0.3329], ["B", 0.941, 0.212, 0.4284], ["O", 0.4228, 0.984, 0.8871], ["O", 0.0348, 0.6281, 0.2127], ["O", 0.1963, 0.0415, 0.0406], ["O", 0.326, 0.6032, 0.7523], ["O", 0.1226, 0.1432, 0.5765], ["O", 0.5551, 0.4173, 0.5219], ["B", 0.0585, 0.7898, 0.0183], ["B", 0.6049, 0.4571, 0.4299], ["O", 0.8259, 0.7577, 0.9035], ["B", 0.3089, 0.5429, 0.8454], ["Ta", 0.2726, 0.6373, 0.6032], ["O", 0.9219, 0.6213, 0.0259], ["O", 0.3544, 0.0871, 0.117], ["O", 0.6659, 0.1638, 0.466], ["Ta", 0.8971, 0.2657, 0.7932], ["O", 0.562, 0.9126, 0.2791], ["O", 0.0752, 0.4816, 0.9418], ["O", 0.6661, 0.0308, 0.0682], ["O", 0.5645, 0.4019, 0.2138], ["O", 0.8019, 0.5662, 0.8999], ["O", 0.3621, 0.3185, 0.1618], ["O", 0.1265, 0.6832, 0.0215], ["O", 0.9417, 0.314, 0.4664], ["B", 0.908, 0.9962, 0.0283], ["B", 0.3085, 0.1915, 0.7684], ["B", 0.5216, 0.5036, 0.2491], ["B", 0.3318, 0.9433, 0.858], ["O", 0.3658, 0.1003, 0.3102], ["O", 0.4547, 0.5727, 0.1848], ["O", 0.0009, 0.8074, 0.9193], ["O", 0.6309, 0.171, 0.6598], ["O", 0.0936, 0.938, 0.6809], ["O", 0.9319, 0.7694, 0.2973], ["O", 0.3738, 0.1793, 0.8571], ["B", 0.2516, 0.062, 0.1301], ["B", 0.4909, 0.8328, 0.2902], ["O", 0.3396, 0.7306, 0.12], ["O", 0.9211, 0.3333, 0.6568], ["B", 0.6126, 0.122, 0.0147], ["Ta", 0.1272, 0.0757, 0.7198], ["B", 0.7494, 0.0123, 0.1384], ["B", 0.0893, 0.8287, 0.6591], ["O", 0.0342, 0.1492, 0.4057], ["Ta", 0.2691, 0.732, 0.9957], ["O", 0.7099, 0.8073, 0.3667], ["O", 0.2798, 0.4379, 0.8587]]}, "run_times": ["r²SCAN and HSE06 on the channel's crystal in our DFT code (8 atoms): 49 s on 16 vCPUs (AMD EPYC).", "melt, quench and vibrations of the glass with PET-MAD, 6 runs (119 atoms): 3,123 to 4,122 s each on 4 vCPUs (AMD EPYC).", "r²SCAN relaxation of the glass in our DFT code, 6 runs (119 atoms): 272 to 992 s each on 16 vCPUs (AMD EPYC, Intel Xeon).", "levels of the glass in our DFT code, once with HSE06 and twice with dielectric-dependent PBE0, 6 runs (119 atoms): 239 to 774 s each on 16 vCPUs (AMD EPYC, Intel Xeon).", "melt and quench of the insulator on the channel with PET-MAD, 10 runs (246 atoms): 1,328 to 1,884 s each on 16 vCPUs (AMD EPYC).", "r²SCAN relaxation of the stack in our DFT code, 10 runs (246 atoms): 226 to 815 s each on 16 vCPUs (AMD EPYC, Intel Xeon)."]}